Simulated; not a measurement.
{"formula": "Sc2CoPt", "space_group": "Fm-3m", "property": "Bader charges", "method": {"name": "r²SCAN, with Bader's analysis of the density", "program": "our DFT code", "known_error": "In our tests on over 100 crystals, our DFT code's and VASP's mean charges of an element differed by 0.01 e in the median, and by about 0.3 e at most, in perchlorates, where our DFT code's match a calculation with all the electrons."}, "notes": ["A Bader charge is not an oxidation state: in a salt it's usually smaller, and in an alloy it also counts how the atoms share the space.", "Our own script averages the atoms' charges, and gives any maximum of the density on a bond between two like atoms of a non-metal or metalloid to those atoms.", "Electrons between the atoms, as in an electride, count as an atom's unless the density has a maximum there.", "The values leave out spin–orbit coupling.", "The remaining notes are on the crystal's structure and ground state.", "r²SCAN can give a metal moments that are too large, or that the real one lacks, and can choose the wrong order."], "values": {"mean_charges_e": {"Sc": 1.58, "Co": -0.86, "Pt": -2.31}, "mean_basin_volumes_Å3": {"Sc": 10.3, "Co": 18.6, "Pt": 28.0}}, "structure": {"cell": {"a": 6.456}, "sites": [["Sc", "8c", 0.25, 0.25, 0.25], ["Co", "4a", 0, 0, 0], ["Pt", "4b", 0.5, 0.5, 0.5]], "relaxed_in": "r²SCAN", "starting_structure": "a calculated one from the Materials Project"}, "ground_state": {"method": "r²SCAN", "program": "our DFT code", "energy_above_hull_meV_per_atom": 0, "magnetic_order": "ferromagnetic"}, "run_times": {"this_property": ["Our DFT code, r²SCAN single point with Bader charges (4 atoms, 3,456 k-points, spin-polarised): 39 s on 4 vCPUs (Intel Xeon)."]}}